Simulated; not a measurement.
{"formula": "Rb2CaHgF6", "space_group": "Fm-3m", "property": "spin–orbit splittings at the band edges", "method": {"name": "r²SCAN with spin–orbit coupling", "program": "dft", "known_error": "In our tests on 11 semiconductors with no atom heavier than tellurium, r²SCAN's split-off energies were typically 5% under the measured ones (in Carrier and Wei, arXiv:cond-mat/0403409), while its gaps are usually too narrow, and its spin splittings have had only one test against measurement (Sakano et al., arXiv:1205.3005)."}, "notes": ["The bands, and so the gap, were made self-consistent with spin–orbit coupling, with no atom moved.", "The crystal has an inversion, which with time reversal keeps every level twofold, so no band's spins are split.", "The remaining notes are on the crystal's structure and ground state.", "The gap of a halide in r²SCAN is typically 25 to 35% too narrow, by our tests.", "With spin–orbit coupling a gap in r²SCAN is usually too narrow, so it needn't be nearer the real one than the gap without."], "values": {"r²SCAN_gap_without_the_coupling_eV": 3.96, "r²SCAN_gap_with_the_coupling_eV": 3.84, "valence_top_at": "L", "conduction_bottom_at": "Γ", "valence_spin_splitting_meV": 0, "valence_spin_splitting_coefficient_α_eV_Å": 0, "conduction_spin_splitting_meV": 0, "conduction_spin_splitting_coefficient_α_eV_Å": 0}, "structure": {"cell": {"a": 8.989}, "sites": [["Rb", "8c", 0.25, 0.25, 0.25], ["Ca", "4a", 0, 0, 0], ["Hg", "4b", 0.5, 0.5, 0.5], ["F", "24e", 0.2461, 0, 0]], "relaxed_in": "r²SCAN", "starting_structure": "a calculated one from the Alexandria database"}, "ground_state": {"method": "r²SCAN", "program": "dft", "energy_above_hull_meV_per_atom": 8, "magnetic_order": "none"}, "notes_on_the_results": {"notes": ["Without the coupling, neither edge is a threefold level that lies clear of the other bands, so no split-off energy is given."]}, "run_times": {"this_property": ["r²SCAN+SOC single point with band energies (10 atoms, 4×4×4 k-mesh, with a search for the band edges over many further k-points): 6 s on 16 vCPUs (Intel Xeon)."]}}